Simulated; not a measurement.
{"formula": "Ga3BN4", "space_group": "Cm", "property": "surface energy and band edges", "of": {"face": "(1 1 0)", "terminations": ["Ga, with N at 0.27 Å beneath it as cut", "N, with Ga at 0.14 Å and N at 0.68 Å beneath it as cut"]}, "method": {"name": "r²SCAN on a slab, with HSE06 for the band edges that are marked so", "program": "dft", "known_error": "We haven't tested such a face's values against measurement."}, "notes": ["The surface stress is rough: in our test on one face of a metal, it went from 0.8 to 1.9 N/m with the mesh and the thickness.", "The cut breaks 14.7 Ga–N (1.87 to 1.95 Å) and 3.7 B–N (1.80 Å) bonds per nm², for the two new faces together.", "The slab's two sides differ, so its energy and stress are their means, and any pair of numbers is in the order of the terminations.", "The slab is bare and stoichiometric. A learned potential (PET-OMat) chose its cut and starting positions, from which r²SCAN relaxed it, with its middle held. A reconstruction may have been missed.", "The remaining notes are on the crystal's structure and ground state.", "The gap in r²SCAN is typically 20 to 30% too narrow, by our tests."], "caution": "Some of these results are doubtful; see the notes after them.", "values": {"mean_surface_energy_J_per_m2": 2.01, "ionisation_energy_eV": null, "electron_affinity_eV": null, "mean_tensile_surface_stress_averaged_over_directions_N_per_m": -0.7, "outer_atoms_move_out_from_slab_middle_A": [{"Ga": 0.07}, {"N": -0.17}]}, "structure": {"cell": {"a": 11.122, "b": 3.045, "c": 5.264, "beta": 117}, "sites": [["Ga", "2a", 0, 0, 0], ["Ga", "2a", 0.2404, 0, 0.5795], ["Ga", "2a", 0.4822, 0, 0.4809], ["B", "2a", 0.7351, 0, 0.0501], ["N", "2a", 0.0517, 0, 0.3894], ["N", "2a", 0.2871, 0, 0.256], ["N", "2a", 0.5748, 0, 0.8993], ["N", "2a", 0.8011, 0, 0.8373]], "relaxed_in": "r²SCAN", "starting_structure": "an ordered model of a disordered alloy, made by putting other elements into a structure from the Materials Project or the Crystallography Open Database and relaxing it with the learned potential PET-OMat", "slab": {"atoms": 48, "thickness_A": 17.5, "surface_cell": {"a": 5.26, "b": 5.77, "gamma": 116.0}}}, "ground_state": {"method": "r²SCAN", "program": "dft", "energy_above_hull_meV_per_atom": 271, "magnetic_order": "none"}, "notes_on_the_results": {"notes": ["Once relaxed, the slab seems to have an electric field inside, which tilts its levels from one face to the other. So its levels are unreliable, and aren't given as values.", "Relaxing moves Ga atoms by up to 1.2 Å, so the values are of a face that has rearranged, and may no longer end as it was cut.", "Relaxed in a learned potential, the crystal itself gains a little by distorting, which may have lowered this surface energy by up to 0.12 J/m².", "The slab has no gap, because its faces have states of their own or charge passes between them. Moments or a larger reconstruction could open a gap and lower the energy.", "Another cut of this face, which the learned potential puts about as low or lower, wasn't calculated to the end or failed a check.", "The remaining notes are on the crystal's structure and ground state.", "Another structure of this formula, one from the Materials Project in space group P-43m, lies 45 meV per atom below the crystal."]}, "run_times": {"this_property": ["The learned potential PET-OMat, first guess at the structure, which DFT may not use (8 atoms): 9 s on 4 vCPUs (Intel Xeon).", "The learned potential PET-OMat, screening and relaxations of candidate slabs, 5 runs (at most 128 atoms): from 76 s (1 face) to 8.0 min (14 faces) on 16 vCPUs, summing to 16 min.", "r²SCAN relaxation in a fixed cell, 5 runs (cell with vacuum): from 28 s (56 atoms, 8 k-points, 5 steps) to 72 s (48 atoms, 49 k-points, 6 steps) on 16 vCPUs (AMD EPYC), summing to 3.6 min.", "r²SCAN single point, 16 runs: from 15 s (32 atoms, 16 k-points, cell with vacuum) to 4.7 min (96 atoms, 60 k-points, cell with vacuum) on 16 vCPUs (AMD EPYC), summing to 20 min.", "r²SCAN single point, 7 runs: from 7 s (8 atoms, 160 k-points) to 37 s (56 atoms, 6 k-points, cell with vacuum) on 4 vCPUs (AMD EPYC), summing to 1.7 min.", "r²SCAN single point with band energies (88 atoms, 12 k-points, bands at 22 k-points, cell with vacuum): 1.7 min on 16 vCPUs (AMD EPYC).", "r²SCAN single point with band energies, 2 runs (8 atoms, bands at 1 k-point): 6 s (108 k-points) and 7 s (135 k-points) on 4 vCPUs (AMD EPYC).", "HSE06 single point (8 atoms, 135 k-points): 15 s on 16 vCPUs (Intel Xeon).", "HSE06 single point, 2 runs (cell with vacuum): 8.5 min (32 atoms, 16 k-points) and 10 min (56 atoms, 6 k-points) on 16 vCPUs (AMD EPYC).", "Together these used 16 vCPU-hours.", "These runs were for 6 cuts of its faces together."]}}